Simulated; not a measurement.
{"formula": "TaNbMnB4", "space_group": "Imm2", "property": "plasma frequency and Fermi velocity", "method": {"name": "r²SCAN", "program": "The DFT code and BoltzTraP2 26.3.1", "known_error": "In our tests on 28 metals, its plasma frequencies missed the measured ones by 13% in the median and were mostly too high, most of all in the magnets Fe and FeSn, at 1.7 and 2.6 times the measured."}, "notes": ["BoltzTraP2 interpolated the bands from 484 irreducible k-points. The sums over the Fermi surface are at 300 K, without spin–orbit coupling. The plasma frequency is Drude's, unscreened. All electrons are taken to have one mean free path λ, which isn't calculated. Correlations that make electrons heavier are left out.", "These are the figures of the magnetic order that is given, and can change much with that order.", "The remaining notes are on the crystal's structure and ground state.", "r²SCAN can give a metal moments that are too large, or that the real one lacks, and can choose the wrong order."], "values": {"plasma_frequency_eV": 4.15, "rms_fermi_velocity_1e5_m_per_s": 5.11, "resistivity_times_mean_free_path_1e-16_ohm_m2": 15.4, "lowest_plasma_frequency_eV": 3.57, "highest_plasma_frequency_eV": 4.68, "resistivity_times_mean_free_path_along_best_axis_1e-16_ohm_m2": 12.0, "resistivity_times_mean_free_path_along_worst_axis_1e-16_ohm_m2": 21.9, "spin_polarisation_of_current_percent": -35}, "structure": {"cell": {"a": 3.063, "b": 3.236, "c": 13.722}, "sites": [["Ta", "2a", 0, 0, 0], ["Nb", "2b", 0, 0.5, 0.3081], ["Mn", "2a", 0, 0, 0.6287], ["B", "2a", 0, 0, 0.172], ["B", "2a", 0, 0, 0.4443], ["B", "2b", 0, 0.5, 0.7397], ["B", "2b", 0, 0.5, 0.8744]], "relaxed_in": "r²SCAN", "starting_structure": "a calculated one from the Open Quantum Materials Database"}, "ground_state": {"method": "r²SCAN", "program": "dft", "energy_above_hull_meV_per_atom": 24, "magnetic_order": "ferromagnetic"}, "notes_on_the_results": {"notes": ["The plasma frequency is 4.68 eV along a, 4.12 along b and 3.57 along c, with a root mean square of 4.15.", "The resistivity times λ is 12.0 × 10⁻¹⁶ Ω m² along a, 15.1 along b and 21.9 along c, with a harmonic mean of 15.4.", "The mean plasma frequency is 2.37 eV for the majority spin and 3.41 eV for the minority spin, which add in squares. In these sums the two spins have 0.10 and 0.14 states per eV and atom, with root-mean-square velocities of 4.52 and 5.50 × 10⁵ m/s. With one relaxation time, the current's spin polarisation is 35%, in favour of the minority spin."]}, "run_times": {"this_property": ["r²SCAN single point with band energies, 3 runs (7 atoms, 1,280 k-points, spin-polarised): from 13 s (bands at 192 k-points) to 21 s (bands at 484 k-points) on 16 vCPUs (AMD EPYC), summing to 52 s.", "BoltzTraP2, band interpolation and Boltzmann transport, 2 runs (7 atoms, 7 bands): 9 s (192 irreducible k-points) and 11 s (484 irreducible k-points) on 4 vCPUs (AMD EPYC).", "Together these used 15 vCPU-minutes."]}}